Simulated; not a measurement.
{"formula": "La2Sb", "space_group": "I4/mmm", "property": "a calculation that gave no result", "of": {"calculation": "small strains"}, "method": {"name": "small strains, for the crystal as relaxed in r²SCAN+rVV10", "program": "The DFT code for the ground state"}, "caution": "The crystal's structure or ground state is in some doubt; see the notes after the results.", "structure": {"cell": {"a": 4.602, "c": 18.406}, "sites": [["La", "4c", 0, 0.5, 0], ["La", "4e", 0, 0, 0.1813], ["Sb", "4e", 0, 0, 0.3637]], "relaxed_in": "r²SCAN+rVV10", "starting_structure": "a measured one from the Crystallography Open Database"}, "ground_state": {"method": "r²SCAN+rVV10", "program": "dft", "energy_above_hull_meV_per_atom": 0, "magnetic_order": "ferromagnetic", "kind_of_order_is_decided_in_this_method": false}, "notes_on_the_results": {"notes": ["A strained cell's electrons did not reach self-consistency.", "The remaining notes are on the crystal's structure and ground state.", "The magnetic order is undecided, since the lowest states are too close to rank with confidence. DFT often gives a metal weak moments that the real one lacks, so this one's may not be real."]}, "run_times": {"this_calculation": ["r²SCAN+rVV10 relaxation in a fixed cell for the elastic constants, with its SCF unconverged, 7 runs (6 atoms, 15×15×15 k-mesh, spin-polarised): 9.7 to 39 min each on 16 vCPUs (AMD EPYC), summing to 2.2 h.", "r²SCAN+rVV10 relaxation in a fixed cell for the elastic constants, 3 runs (6 atoms, 15×15×15 k-mesh, spin-polarised, 3 steps): 7.2 to 16 min each on 16 vCPUs (AMD EPYC), summing to 33 min.", "Together these used 43 vCPU-hours."]}}